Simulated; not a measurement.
{"film": "organosilicate glass (SiCOH) with two methyl groups to three Si", "guest": "Ni", "method": "Plane-wave PAW DFT in our DFT code, at Γ, in fixed periodic cells with one added atom of the guest. Many starts were proposed by a learned potential, and r²SCAN found every structure here, with a cutoff of 330 eV, coarse grids and a held total spin. Energies are single points at those structures, with a free spin and the program's search for lower electronic states, in r²SCAN, r²SCAN+rVV10 and PBEsol at 570 eV, and in HSE06 and DD-PBE0 at 510 eV. (The cutoffs are smooth, and the program's warnings quote their upper ends, 10% higher.) Another method may prefer another site, spin or path than r²SCAN's. DD-PBE0 is PBE0 with 1/ε∞ of exact exchange, here 0.48. A full shell with a wide gap was tested for a magnetic state only in r²SCAN. There is no spin–orbit coupling, and no thermal or zero-point term. A cell's highest filled and lowest empty Kohn–Sham levels are given where they lie at the guest, shifted for its images, which can put them outside the gap.", "cells": "The film is modelled by 5 periodic cells, with no surface, which were chosen from 12 for a low energy and a wide gap. Each was built from chosen groups, with no dangling bond, by Wooten, Winer and Weaire's bond switching on our own rough springs, at a chosen 1.45 g/cm³, so its chemistry is assumed, and a deposited film has more defects. The learned potential PET-MAD-S 1.6 then relaxed each, with or without a brief anneal, and kept whichever of 50 or more local disturbances lowered it, and r²SCAN+rVV10 relaxed it to zero stress. This record uses 4 of them.", "check_against_measurements": "We found no measured energy of solution or charge level to check these against. Ten ions' bonds in silica, two silicate glasses and As₂Se₃ were a mean of 3.7% from those in X-ray absorption, and mostly too long, which missed our mark of 3%. The measured ions have compensating charges nearby, which these lack, and six are in a glass of another composition.", "known_errors": "Cells scatter by a median 0.14 eV, and in 10 trials another seed's first search moved the stablest energy by a mean of 0.15 eV (each about 6% of a typical one), and at worst by 0.65 eV. In cells four times as large, 9 energies at charge +1 moved by a mean of 0.02 eV (about 1%), 16 at +2 by 0.10 eV (2%), and 10 at higher charges by 0.25 eV (5%), and at worst by 0.53 eV. About a tenth of charged sites have a potential that is centred away from the guest, and can be further off. VASP's r²SCAN, at the same structures, differed from 21 energies of solution by a mean of 0.04 eV (1.5%). A search twice as hard found a site over 0.1 eV lower for 16 of 81 charges, and ended that much higher for 3. Real films have rarer and deeper sites, and other defects, than a few small cells do, and their density may differ.", "film_alone": {"atoms_in_a_cell": {"Si": 27, "C": 18, "O": 45, "H": 54}, "density_g_per_cm3": 1.6, "r²SCAN_permittivity_at_Γ_as_a_median_of_three_cells": {"static": 3.08, "optical": 2.09}, "gap_at_Γ_eV": {"r²SCAN": 6.3, "r²SCAN+rVV10": 6.16, "PBEsol": 5.66, "HSE06": 7.13, "DD-PBE0": 9.95}}, "definitions": "An energy of solution is that of moving one atom from its own crystal (ferromagnetic fcc Ni, relaxed in each semilocal method on a dense mesh), or from the vacuum, to the lowest site found in a cell. Any electrons go to or from the middle of that method's gap. A real contact sets another Fermi level, and each eV higher adds the charge × 1 eV, so a negative energy needn't mean that the metal dissolves. A charge is the whole cell's, and needn't be the guest's oxidation state. Its images are corrected by Kumagai and Oba's scheme. Charges from −1 to +2 were tried. A learned potential relaxed over 100 starts in a cell, in its voids and its bonds, and at each charge r²SCAN relaxed the lowest few and some others. The guest replaces no atom, so a slow reaction with the film could end lower. A charge has values only if r²SCAN leaves no loose electron, hole or spin in the film in at least half of the cells, though the film's own bonds may take up or give a pair of electrons. A level under 0 or over the gap lies in a band. Two of the film's atoms count as bonded up to 0.33 Å over their covalent radii's sum, unless both are Si, Ge, B or P and they share two or more N, O or C neighbours. A bond is listed as broken or made only if their distance also changes by over 0.5 Å, and a metal's contacts with metals, Si or Ge aren't listed.", "stablest_charge_at_mid-gap": {"r²SCAN": "+1", "r²SCAN+rVV10": "+1", "PBEsol": "0", "HSE06": "+1", "DD-PBE0": "+1"}, "its_mean_energy_of_solution_eV": {"from_its_crystal": {"r²SCAN": 2.62, "r²SCAN+rVV10": 2.54, "PBEsol": 2.84}, "from_the_free_atom": {"r²SCAN": -1.97, "r²SCAN+rVV10": -2.31, "PBEsol": -2.62, "HSE06": -1.88, "DD-PBE0": -1.87}}, "references'_moments_μB": {"the_free_atom": 2.0, "an_atom_of_its_crystal": {"r²SCAN": 0.7, "r²SCAN+rVV10": 0.7, "PBEsol": 0.6}}, "mean_charge_levels_over_the_valence_edge_eV": {"r²SCAN": {"+2/+1": 1.12, "+1/0": 3.37, "0/−1": 5.19}, "r²SCAN+rVV10": {"+2/+1": 1.14, "+1/0": 3.4, "0/−1": 5.21}, "PBEsol": {"+2/+1": 0.43, "+1/0": 2.54, "0/−1": 5.32}, "HSE06": {"+2/+1": 1.72, "+1/0": 4.62, "0/−1": 5.47}, "DD-PBE0": {"+2/+1": 3.88, "+1/−1": 7.0}}, "methods_agree_on": {"the_stablest_charge": false, "the_sign_from_its_crystal": true, "the_sign_from_the_free_atom": true}, "by_charge": {"−1": {"mean_from_its_crystal_eV": {"r²SCAN": 4.88, "r²SCAN+rVV10": 4.99, "PBEsol": 5.34}, "mean_from_the_free_atom_eV": {"r²SCAN": 0.29, "r²SCAN+rVV10": 0.14, "PBEsol": -0.12, "HSE06": 1.08, "DD-PBE0": 2.18}, "r²SCAN_lowest_sites": {"cell 1": {"charge_correction_in_that_eV": 0.49, "film's_bonds_changed": {"broken": {"Si–O": 1}}, "neighbours_Å": "O 1.83, Si 2.17", "guest's_Bader_charge_e": 0.16, "cell's_moment_μB": 1.0, "guest's_Hirshfeld_moment_μB": 0.97, "highest_filled_level": {"over_the_film's_valence_edge_eV": 4.64, "share_on_the_guest": 0.9}, "lowest_empty_level": {"over_the_film's_valence_edge_eV": 6.05, "share_on_the_guest": 0.87}, "atoms_within_3.6_Å_of_the_guest_xyz": "O -0.28 1.37 -1.18; Si -0.29 -2.05 0.66; H 1.64 1.96 0.58; Si 0.17 1.14 -2.69; H 2.10 1.05 2.02; C 1.76 2.03 1.67; H 0.78 2.24 2.10; O -1.57 -2.85 -0.07; O -0.72 -2.27 2.25; O 0.97 -3.15 0.53; O -0.47 -0.20 -3.39; O 1.81 0.97 -2.85"}, "cell 2": {"charge_correction_in_that_eV": 0.51, "film's_bonds_changed": {"broken": {"Si–O": 1}}, "neighbours_Å": "O 1.84, Si 2.16", "guest's_Bader_charge_e": 0.11, "cell's_moment_μB": 1.0, "guest's_Hirshfeld_moment_μB": 0.94, "highest_filled_level": {"over_the_film's_valence_edge_eV": 5.09, "share_on_the_guest": 0.89}, "lowest_empty_level": {"over_the_film's_valence_edge_eV": 6.61, "share_on_the_guest": 0.81}}, "cell 3": {"charge_correction_in_that_eV": 0.54, "film's_bonds_changed": {"broken": {"C–H": 1}}, "neighbours_Å": "H 1.52, C 1.97", "guest's_Bader_charge_e": 0.26, "cell's_moment_μB": 1.0, "guest's_Hirshfeld_moment_μB": 1.05, "highest_filled_level": {"over_the_film's_valence_edge_eV": 5.56, "share_on_the_guest": 0.8}, "lowest_empty_level": {"over_the_film's_valence_edge_eV": 6.86, "share_on_the_guest": 0.94}}, "cell 4": {"charge_correction_in_that_eV": 0.53, "film's_bonds_changed": {"broken": {"C–H": 1}}, "neighbours_Å": "H 1.52, C 1.96", "guest's_Bader_charge_e": 0.26, "cell's_moment_μB": 1.0, "guest's_Hirshfeld_moment_μB": 1.05, "highest_filled_level": {"over_the_film's_valence_edge_eV": 5.41, "share_on_the_guest": 0.81}, "lowest_empty_level": {"over_the_film's_valence_edge_eV": 6.76, "share_on_the_guest": 0.95}}}}, "0": {"mean_from_its_crystal_eV": {"r²SCAN": 2.84, "r²SCAN+rVV10": 2.86, "PBEsol": 2.84}, "mean_from_the_free_atom_eV": {"r²SCAN": -1.75, "r²SCAN+rVV10": -1.99, "PBEsol": -2.62, "HSE06": -0.82, "DD-PBE0": 0.37}, "r²SCAN_lowest_sites": {"cell 1": {"film's_bonds_changed": {"broken": {"C–H": 1}}, "guest's_Bader_charge_e": 0.5, "cell's_moment_μB": 0, "highest_filled_level": {"over_the_film's_valence_edge_eV": 3.34, "share_on_the_guest": 0.87}, "lowest_empty_level": {"over_the_film's_valence_edge_eV": 6.03, "share_on_the_guest": 0.39}, "atoms_within_3.6_Å_of_the_guest_xyz": "H 0.90 0.54 -0.96; C 0.57 1.45 1.07; O -0.88 -1.32 -1.22; O -1.07 -0.59 1.72; H 0.27 2.38 0.61; H 1.64 1.48 1.28; Si -0.47 0.83 2.41; H 2.19 -1.31 1.01; H -1.49 1.88 -1.52; Si -1.40 -0.37 -2.50; Si -0.70 -2.89 -0.79; C -2.22 1.17 -1.92; Si -1.94 -1.97 1.74; H -2.97 0.96 -1.15; O -1.28 -3.01 0.72; O -0.10 -0.05 -3.39; O 0.85 -3.31 -0.78; C 2.25 -2.28 1.50; H 1.48 -2.32 2.27"}, "cell 2": {"film's_bonds_changed": {"broken": {"Si–C": 1}}, "neighbours_Å": "C 1.85, O 2.01, Si 2.12", "guest's_Bader_charge_e": -0.12, "cell's_moment_μB": 0, "highest_filled_level": {"over_the_film's_valence_edge_eV": 3.14, "share_on_the_guest": 0.91}, "lowest_empty_level": {"over_the_film's_valence_edge_eV": 5.84, "share_on_the_guest": 0.42}, "atoms_within_3.6_Å_of_the_guest_xyz": "C 1.00 1.23 0.96; O -1.19 -1.19 -1.09; Si 1.20 -1.58 0.74; H 0.32 2.10 0.98; H 1.90 1.50 0.40; H 1.28 1.00 1.99; H -2.06 1.42 0.64; Si -2.62 -0.80 -0.33; C -2.70 1.04 -0.16; O 0.67 -2.86 -0.19; Si -0.30 -2.57 -1.47; H -2.43 1.54 -1.09; O 2.81 -1.47 0.52; O 1.04 -2.03 2.30; O -2.64 -1.61 1.06; H 1.19 -1.34 -2.97"}, "cell 3": {"film's_bonds_changed": {"broken": {"Si–C": 1}}, "neighbours_Å": "C 1.86, O 2.03, Si 2.09, O 2.23", "guest's_Bader_charge_e": -0.11, "cell's_moment_μB": 0, "highest_filled_level": {"over_the_film's_valence_edge_eV": 3.35, "share_on_the_guest": 0.9}, "atoms_within_3.6_Å_of_the_guest_xyz": "C -1.41 -0.01 1.22; O 1.64 0.02 -1.20; Si 0.55 1.79 0.93; O -0.05 -1.83 -1.27; H -2.28 -0.32 0.63; H -1.17 -0.80 1.94; H -1.72 0.87 1.78; H -1.25 1.37 -2.01; Si 1.39 -1.41 -1.99; O 1.77 2.39 -0.07; Si 2.19 1.57 -1.40; O 1.24 1.56 2.40; O -0.48 3.04 1.15; Si -0.80 -3.28 -1.00; H -1.50 -2.98 1.32; C -1.18 1.37 -3.10; H -1.03 0.34 -3.43"}, "cell 4": {"film's_bonds_changed": {"broken": {"C–H": 1}}, "neighbours_Å": "H 1.42, C 1.90, O 1.99, O 2.10", "guest's_Bader_charge_e": 0.52, "cell's_moment_μB": 0, "highest_filled_level": {"over_the_film's_valence_edge_eV": 3.45, "share_on_the_guest": 0.89}, "lowest_empty_level": {"over_the_film's_valence_edge_eV": 6.08, "share_on_the_guest": 0.32}, "atoms_within_3.6_Å_of_the_guest_xyz": "H 0.97 -0.32 -0.99; C 1.10 -1.03 1.16; O -1.16 1.11 -1.18; O -1.20 0.25 1.71; H 2.04 -0.53 1.39; H 1.32 -2.03 0.77; Si -0.22 -0.93 2.39; Si -0.33 2.55 -1.29; O -2.36 -1.20 -1.58; Si -2.12 0.25 -2.25; H 0.44 -2.10 -2.31; H 1.44 1.64 2.29; H 2.06 2.00 -1.38; O -0.27 3.19 0.18; O -1.44 -3.04 0.05; C 1.32 2.36 -2.08; Si -2.27 1.39 2.24; H 1.25 1.64 -2.89; Si -1.76 -2.72 -1.51; O -1.15 -2.26 2.54"}}}, "+1": {"mean_from_its_crystal_eV": {"r²SCAN": 2.62, "r²SCAN+rVV10": 2.54, "PBEsol": 3.14}, "mean_from_the_free_atom_eV": {"r²SCAN": -1.97, "r²SCAN+rVV10": -2.31, "PBEsol": -2.32, "HSE06": -1.88, "DD-PBE0": -1.87}}, "+2": {"mean_from_its_crystal_eV": {"r²SCAN": 4.65, "r²SCAN+rVV10": 4.48, "PBEsol": 5.54}, "mean_from_the_free_atom_eV": {"r²SCAN": 0.06, "r²SCAN+rVV10": -0.37, "PBEsol": 0.08, "HSE06": -0.03, "DD-PBE0": -0.78}, "r²SCAN_lowest_sites": {"cell 1": {"charge_correction_in_that_eV": 2.04, "film's_bonds_changed": "none", "neighbours_Å": "O 1.99, O 2.00, O 2.04, O 2.06", "guest's_Bader_charge_e": 1.34, "cell's_moment_μB": 2.0, "guest's_Hirshfeld_moment_μB": 1.72, "lowest_empty_level": {"over_the_film's_valence_edge_eV": -0.34, "share_on_the_guest": 0.86}}, "cell 2": {"charge_correction_in_that_eV": 2.02, "film's_bonds_changed": "none", "guest's_Bader_charge_e": 1.37, "cell's_moment_μB": 2.0, "guest's_Hirshfeld_moment_μB": 1.71, "lowest_empty_level": {"over_the_film's_valence_edge_eV": 0.6, "share_on_the_guest": 0.84}}, "cell 3": {"charge_correction_in_that_eV": 1.99, "film's_bonds_changed": "none", "neighbours_Å": "O 2.04, O 2.04, O 2.06, O 2.08, O 2.17", "guest's_Bader_charge_e": 1.34, "cell's_moment_μB": 2.0, "guest's_Hirshfeld_moment_μB": 1.7, "lowest_empty_level": {"over_the_film's_valence_edge_eV": -0.15, "share_on_the_guest": 0.85}}, "cell 4": {"charge_correction_in_that_eV": 1.93, "film's_bonds_changed": "none", "neighbours_Å": "O 1.99, O 2.02, O 2.03, O 2.05, O 2.08", "guest's_Bader_charge_e": 1.36, "cell's_moment_μB": 2.0, "guest's_Hirshfeld_moment_μB": 1.71, "lowest_empty_level": {"over_the_film's_valence_edge_eV": -0.03, "share_on_the_guest": 0.87}}}}}, "doubts": ["The cells are too small for a higher charge, which may be stabler.", "Some of these results are doubtful; see the notes after them."], "notes_on_the_results": {"doubts": ["At charge −1 in cell 4, the program questions the state or energy in PBEsol (changed_orbitals)."]}, "run_times": ["the guest's starting places, by geometry alone, 4 runs: 19 to 23 s each on 4 vCPUs (AMD EPYC).", "relaxations with a learned potential, and not DFT, 32 runs (145 atoms): 6 to 35 s each on one shared H100.", "relaxations at each charge, in r²SCAN at the searches' cutoff, in our DFT code, 4 runs (145 atoms): 3,448 to 6,287 s each on 16 vCPUs (AMD EPYC, AMD EPYC 9755, Intel Xeon).", "single points in r²SCAN, then r²SCAN+rVV10, then PBEsol, with the search for lower states, in our DFT code, 20 runs (144 to 145 atoms): 49 to 589 s each on 8 vCPUs (AMD EPYC, Intel Xeon).", "single points in HSE06, then DD-PBE0, with the search for lower states, in our DFT code, 4 runs (144 atoms): 18 to 22 s each on one H200.", "single points in HSE06, then DD-PBE0, with the search for lower states, in our DFT code, 14 runs (145 atoms): 29 to 82 s each on one H100.", "relaxations of the film with the guest taken out, in r²SCAN at the searches' cutoff, in our DFT code, 4 runs (144 atoms): 535 to 2,032 s each on 4 vCPUs (AMD EPYC, Intel Xeon).", "single points in HSE06, then DD-PBE0, with the search for lower states, in our DFT code, 2 runs (145 atoms): 853 to 1,879 s each on 16 vCPUs (Intel Xeon).", "the free atom in r²SCAN, in our DFT code (1 atoms): 366 s on 8 vCPUs (AMD EPYC).", "the free atom in r²SCAN+rVV10, in our DFT code (1 atoms): 402 s on 8 vCPUs (AMD EPYC).", "the free atom in PBEsol, in our DFT code (1 atoms): 344 s on 8 vCPUs (AMD EPYC).", "the free atom in HSE06, in our DFT code (1 atoms): 171 s on 8 vCPUs (AMD EPYC).", "the free atom in DD-PBE0, in our DFT code (1 atoms): 184 s on 8 vCPUs (AMD EPYC).", "the guest's own crystal, relaxed in r²SCAN, in our DFT code (1 atoms): 9 s on 8 vCPUs (AMD EPYC).", "the guest's own crystal, relaxed in r²SCAN+rVV10, in our DFT code (1 atoms): 8 s on 8 vCPUs (AMD EPYC).", "the guest's own crystal, relaxed in PBEsol, in our DFT code (1 atoms): 8 s on 8 vCPUs (AMD EPYC)."]}